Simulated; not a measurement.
{"formula": "AuAl", "space_group": "Pnma", "property": "core-level binding energy in X-ray photoemission", "of": {"line": "Al 2p3/2"}, "method": {"name": "HSE06 without the valence electrons' spin–orbit coupling, with a core electron lifted to the Fermi level on one atom in a supercell of 32 atoms, and the valence electrons relaxed (ΔSCF)", "program": "dft", "known_error": "In our tests without moments, this calculation in HSE06 missed 25 measured lines of B to Ti by 0.45 eV on average, mostly on the low side."}, "notes": ["The energies are the calculation's own, with no measured line to set their scale. In the supercell, the DFT code's search for a lower state of the electrons was off. Satellites, vibrations and surfaces are left out."], "structure": {"cell": {"a": 6.196, "b": 3.567, "c": 6.246}, "sites": [["Au", "4c", 0.0077, 0.25, 0.1875], ["Al", "4c", 0.1767, 0.25, 0.5737]], "relaxed_in": "r²SCAN", "starting_structure": "a calculated one from the Materials Project"}, "values": {"binding_energy_from_the_fermi_level_eV": 73.49, "counted_from": "the Fermi level"}, "ground_state": {"method": "r²SCAN", "program": "dft", "energy_above_hull_meV_per_atom": 5, "magnetic_order": "none"}, "notes_on_the_results": {"notes": ["The same calculation in plain r²SCAN gives 74.96 eV. Part of that difference is the core's own, and alike in all of the element's crystals.", "The remaining notes are on the crystal's structure and ground state.", "The crystal's relaxation began in space group P2_1/m with 8 atoms in the primitive cell, and ended within 0.03 Å of the higher symmetry of space group Pnma."]}, "run_times": {"this_property": ["HSE06 single point (8 atoms, 256 k-points): 89 s on 16 vCPUs (AMD EPYC).", "HSE06 ΔSCF core-level binding energy from a ground state and a spin-polarised core-hole run (32 atoms, 4×4×4 k-mesh): 21 min on 32 vCPUs (Intel Xeon).", "r²SCAN single point (8 atoms, 256 k-points): 8 s on 4 vCPUs (AMD EPYC).", "r²SCAN ΔSCF core-level binding energy from a ground state and a spin-polarised core-hole run (32 atoms, 4×4×4 k-mesh): 1.7 min on 16 vCPUs (AMD EPYC).", "Together these used 12 vCPU-hours."]}}